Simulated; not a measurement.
{"formula": "Ti2CN", "space_group": "R-3m", "property": "relaxed structure and formation energy", "method": {"name": "r²SCAN", "program": "dft", "known_error": "On compounds other than oxides and halides in our tests, it missed measured formation enthalpies by 0.06 eV per atom and volumes by 1.6% on average. Its competing phases and elements may have used any of our builds. Put on one zero, their energies agreed within 0.13 meV per atom in nine of ten, but about one magnetic run in fifty ended in another state."}, "notes": ["A learned potential took the relaxation's first steps, and DFT finished it. No distortion of lower symmetry was looked for, except any that an order of spins or orbitals brings, so the crystal may be unstable against one.", "The hull is built from a list of measured and predicted phases of these elements, in the same method. Most of those were relaxed by a learned potential and then loosely by DFT, which in a few left the potential's cell as it was.", "In our tests the cohesive energies of 22 transition metals missed by 0.4 eV per atom on average, and a compound carries its elements' errors in proportion.", "The states at the Fermi level are averaged over about 0.1 eV.", "The formation energy is relative to ω-Ti (lower in r²SCAN than its usual form), graphite and N₂ molecules.", "The relaxed crystal is itself among the listed phases, one from the Materials Project."], "caution": "Some of these results are doubtful; see the notes after them.", "values": {"formation_energy_eV_per_atom": -1.499, "energy_above_hull_meV_per_atom": 8, "cohesive_energy_eV_per_atom": 6.94, "band_gap_eV": 0.0, "states_at_fermi_level_per_eV_per_atom": 0.33, "unenhanced_sommerfeld_coefficient_mJ_per_K2_per_mol_of_atoms": 0.78, "density_g_per_cm3": 5.16, "volume_Å3_per_atom": 9.79, "magnetic_order": "none", "dimensions_of_bonding": 3, "is_polar": false, "nearest_neighbours_Å": {"Ti–C": 2.13, "Ti–N": 2.15}, "neighbours": {"Ti": "3 C at 2.13 Å, 3 N at 2.15 Å and 12 Ti (3 at 3.01, 6 at 3.02 and 3 at 3.05 Å) [TiC₃N₃ octahedron]", "C": "6 Ti at 2.13 Å", "N": "6 Ti at 2.15 Å"}, "lowest_mixture_of_other_formulas": [{"formula": "Ti3CN2", "space_group": "Immm", "share_of_atoms": 0.5, "formation_energy_eV_per_atom": -1.657, "structure_is_from": "Alexandria"}, {"formula": "Ti3C2N", "space_group": "Immm", "share_of_atoms": 0.5, "formation_energy_eV_per_atom": -1.342, "structure_is_from": "Alexandria"}], "energy_above_that_mixture_meV_per_atom": 1}, "structure": {"cell": {"a": 3.023, "c": 14.855}, "sites": [["Ti", "6c", 0, 0, 0.2508], ["C", "3a", 0, 0, 0], ["N", "3b", 0, 0, 0.5]], "relaxed_in": "r²SCAN", "before_relaxation": {"source": "a calculated one from the Materials Project", "space_group": "R-3m", "cell": {"a": 3.027, "c": 14.867}, "sites": [["Ti", "6c", 0, 0, 0.2508], ["C", "3a", 0, 0, 0], ["N", "3b", 0, 0, 0.5]]}}, "notes_on_the_results": {"notes": ["Through its 3 C and 3 N, Ti shares edges with 12 Ti, and corners with 6 Ti (Ti–C/N–Ti 180°).", "The crystal lies 8 meV per atom above another structure of this formula, one from our own calculations in space group I4_1/amd. That structure has a formation energy of −1.506 eV per atom and 9.8 Å³ per atom, and is listed with 8 atoms in its primitive cell. On its own mesh of k-points, that structure's gap is zero in r²SCAN.", "No lower state came from starting with parallel spins."]}, "run_times": {"relaxation_and_ground_state": ["The learned potential PET-MAD, first guess at the structure, which DFT may not use (4 atoms): 14 s on 4 vCPUs (AMD EPYC).", "r²SCAN single point, 4 runs (4 atoms): from 4 s to 8 s (both of those: 864 k-points, spin-polarised, light settings) on 4 vCPUs (Intel Xeon), summing to 22 s.", "r²SCAN relaxation, 2 runs (4 atoms): 7 s (864 k-points, 6 steps) and 19 s (5,324 k-points, 4 steps) on 4 vCPUs (Intel Xeon).", "r²SCAN single point with band energies (4 atoms, 1,323 k-points, bands at 522 k-points): 17 s on 4 vCPUs (Intel Xeon Platinum 8259CL).", "Together these used 5.3 vCPU-minutes."]}}